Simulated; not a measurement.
{"title": "A matched pair for the selective deposition of HfO₂: HfCl₄, with BuSH as the inhibitor, on O-covered W and on SiO₂", "precursor": "HfCl₄ [hafnium tetrachloride]", "inhibitor": "BuSH [butanethiol]", "series": ["Selective deposition: HfCl₄ [hafnium tetrachloride], after BuSH [butanethiol], on two surfaces. The first is each member in turn, and the second is amorphous SiO₂ with 4.1 OH per nm²"], "method": "Plane-wave PAW DFT, on periodic slabs. Learned potentials quenched any glass and proposed the poses and paths, and r²SCAN+rVV10 refined the lowest, so it gives the structures, bond lengths and charges. The other functionals' energies are single points on those structures, with hybrids only where the slab has a gap. A lower pose or path may exist, and only a few sorts of first reaction were searched. On a layer those were up to three sorts at what is left of the surface, and one attack on the inhibitor.", "known_errors": "Such calculations failed our test of whether they predict a measured selectivity. A kinetic rule, which we fixed beforehand, turned their energies into a call of growth on one surface, on the other, or with no selectivity. It was right for 22 of 50 published cases (44%), where always saying “no selectivity” is right for 25. Of the 25 selective cases it got 6 and had 3 backwards, and it called 9 of the other 25 selective. Where all the functionals agreed it was right for 19 of 38. On 24 further cases it got 11, as does that same guess. This tests the slabs, the energies and that rule together, and says nothing of any one energy's accuracy. The simpler comparisons of rates that are given here weren't tested themselves, and neither they nor the methods' agreement should be read as a forecast of whether or where a film grows. Each surface is one small, ideal patch, which is taken to stay as it is. A rate is that of the most reactive site that was found, however scarce, so a face with few such sites can seem as reactive as one with many. Steps, grain boundaries, dirt, later reactions, the precursor's decomposition in the gas and the growth of nuclei are left out, so a ratio of first steps' rates isn't a film's selectivity. This method's transition states missed our check against measurements: r²SCAN+rVV10 put 18 of 19, mostly of small molecules on silicon and metals, lower against the gas than experiments do, and was off by 0.38 eV on average (76% of their mean size, or 3.7 decades in a rate at 250 °C), and rev-vdW-DF2 by 0.30 eV (59%). A second check judged r²SCAN+rVV10's mean errors by pass marks that we fixed beforehand. Its measurements are mostly of small molecules, and its desorptions mostly of weakly bound ones, near 200 K. The 55 free-energy barriers to desorption from metals were 22% off, mostly too high, which passes, but is no better than guessing one value for all (rev-vdW-DF2 was 30% off, mostly too low, and misses). Without Au and Ag r²SCAN+rVV10's error is 32%, which would miss. The 31 on bare oxides and graphite were 18% off, which passes (rev-vdW-DF2 was 29% off, and misses). The 20 prefactors of desorption were 1.5 decades off, mostly too high, which only just passes, but is no better than guessing one value for all. The 16 free-energy barriers to a first reaction on metals were 26% off, mostly too low, which misses (rev-vdW-DF2 was 26% off, mostly too low, and misses). The 14 free-energy barriers to a layer's decomposition on metals were 51% off, mostly too high, which misses, and is no better than guessing one value for all (rev-vdW-DF2 was 50% off, and misses). The worst was four times too high, in a perfect layer that left its fragments no free site, and 3 more layers gave no value. The 10 chances that a precursor reacts at a collision were 4.2 decades off, too high in 8, which misses, and is no better than guessing one value for all (rev-vdW-DF2 was 4.0 decades off, too high in 8, and misses). About half of those references are our estimates from the dose that saturates a face, whereas the calculation is for its best site. The 12 chances that H₂ or CH₄ reacts at a collision with a metal were 1.6 decades off, too high in 12, which passes (rev-vdW-DF2 was 1.0 decades off, too high in 10, and passes). The 43 full layers' densities were 27% off, which misses. On metals the outcome was right for 42 of 43 molecules that react on heating, and 18 of 27 that leave whole, which misses. Another 5 of its slowest cases hadn't ended. No rate was checked for a precursor of Mo, Ru or Hf, on a native oxide, or for any precursor on a layer. The SiO₂ slab isn't in its lowest form. The values here count from the slab as it was prepared, unless they say otherwise.", "definitions": "Energies are electronic ones, in eV, with no zero-point term. A binding energy, a top and a reaction energy count from the surface and the molecule apart, and are negative where they lie lower. A reaction's top is its highest saddle, or what stands in for one, and its products may lie higher still. Its barrier is that top above the whole molecule's bound state, as it's given. No barrier was searched between that state and the gas or a path's start, so the desorption barrier is taken as the binding's size. A reaction's values are those of the site where its path was followed, and its product may lie lower at another. A table of the fastest reaction's rates takes each method's own fastest at each temperature. But on a layer each reaction's way in from the gas was followed too, and gives the top where it's the harder step. A layer's loss counts from the intact layer, with any co-reactant apart. It's that of one of the better-held molecules, so a weaker one may go sooner, and the last ones later. A method that has no value for it is given r²SCAN+rVV10's in the fates. Those and the uptakes are a freshly dosed layer's, before any co-reactant. A star marks what is bound to the surface, and ·H a molecule or ligand that has taken up a hydrogen.", "rates": {"about": "Rates are by transition-state theory, from each named method's energies on r²SCAN+rVV10's structures, with a value for each temperature. The spread is the range of the methods' logarithms. rev-vdW-DF2 and optB88-vdW are close kin, so their agreement shows little. Gases are ideal, with their translation, rigid rotation, symmetry number and spin. Calculated vibrations are r²SCAN+rVV10's harmonic ones, of the whole molecule and of the surface's light atoms that it engages. A small imaginary one counts as real, and any under 50 cm⁻¹ is raised to that. Estimated vibrations come from a rule of ours, which turns a gas's rigid motions into soft vibrations and is fitted to calculated ones, so their prefactors are only typical ones. On 919 calculated states, most of them outside that fit, it misses the free energy's thermal part by 12% on average (about 13-fold in a rate at 280 °C), and by far more with bulky ligands, so it's shifted to match a like calculated state where there is one. Every site is taken to cover 0.2 nm², to match the calculated one, to ignore its neighbours and to trap each molecule that strikes it while it's empty. Desorption follows from that by detailed balance. “At once” marks a constant over kT/h, about 10¹³ s⁻¹, where this theory fails and no spread is given. A reaction's rate is how fast an unreacted site is converted for good, if that were its only reaction. A product can fall back until its by-product leaves, or until a further step uses it up, which is assumed to take a second. Only the time that a site spends unreacted is counted, so a rate can exceed that step's. A reaction with no barrier, whose product lies below the bound molecule, is taken straight from the gas, with no wait as that molecule, so its rate is an upper limit. A layer's group that leaves as a molecule counts as lost only once it's in the gas. An H atom that splits off an arriving molecule on a metal is assumed not to return. The rate includes the wait for a molecule, so it can't exceed the collisions, and methods that all reach that limit may still differ on the barrier. Tunnelling, other conformers and a weakly bound molecule's free gliding are left out, so the spread isn't the whole error. These are single steps on an ideal face, and not rates of growth.", "celsius": [150, 250, 350], "pressures_Pa": {"precursor": 10, "inhibitor": 100}}, "surfaces": {"O-covered W": {"is": "W(110), with half a layer of O in threefold hollows (2×1)", "work_function_eV": {"r²SCAN+rVV10": 5.13}}, "SiO₂": {"is": "amorphous SiO₂ with 4.1 OH per nm²", "note": "This is one patch of 1.5 nm² of one glass, whose sites differ from each other and from other patches'. It has strained small rings, and hollows about 5 Å deep.", "slab's_band_edges_from_the_vacuum_eV": {"r²SCAN+rVV10": {"highest_filled": -8.15, "lowest_empty": -1.93}, "HSE06-D3(BJ)": {"highest_filled": -9.09, "lowest_empty": -1.75}}}}, "precursor_on_the_clean_surfaces": {"O-covered W": {"cell": "1.13 nm², 72 atoms before the gas, 3×3 k-points and 540 eV", "whole_molecule": {"held_by": "2 bonds between its Hf and the face's O, 3 bonds between its Cl and the face's W and 3 bonds between its Hf and the face's W", "shortest_distances_Å": {"its Hf to the face's O": 2.07, "its Cl to the face's W": 2.53, "its Hf to the face's W": 3.17}, "its_most_stretched_bond": "Hf–Cl, by 20%", "bader_charge_of_the_bound_molecule_e": -0.02, "binding_energy_eV": {"r²SCAN+rVV10": -2.18, "rev-vdW-DF2": -1.76, "optB88-vdW": -1.82, "spread": "0.42 eV (19%)"}, "vibrations": "calculated", "desorption": {"log10_prefactor_per_second_at_250_C": 17.2, "log10_rate_constant_per_second": {"r²SCAN+rVV10": [-7.4, -2.7, 0.5], "rev-vdW-DF2": [-2.5, 1.3, 3.8], "optB88-vdW": [-3.1, 0.8, 3.4], "spread": [4.9, 4.0, 3.3]}}}, "fastest_reaction_by_r²SCAN+rVV10_at_250_C": {"equation": "HfCl₄ → HfCl₃* + Cl*", "doubts": ["Some of these results are doubtful; see the notes after them."], "sort": "scission of its Hf–Cl bond", "bader_charge_of_the_gas's_atoms_at_its_end_e": -0.03, "reaction_energy_eV": {"r²SCAN+rVV10": -2.35, "rev-vdW-DF2": -1.89, "optB88-vdW": -1.88, "spread": "0.47 eV (20%)"}, "vibrations": "calculated", "notes_on_the_results": {"doubts": ["No barrier was found on the path to its product, so its rate is an upper limit."]}}}, "SiO₂": {"cell": "1.45 nm², 101 atoms before the gas, 1×1 k-points and 540 eV", "whole_molecule": {"held_by": "2 bonds between its Hf and the face's O and 2 hydrogen bonds between its Cl and the face's H", "shortest_distances_Å": {"its Hf to the face's O": 2.32, "its Cl to the face's H": 2.36}, "its_most_stretched_bond": "Hf–Cl, by 6%", "bader_charge_of_the_bound_molecule_e": -0.04, "binding_energy_eV": {"r²SCAN+rVV10": -1.32, "rev-vdW-DF2": -1.03, "optB88-vdW": -1.28, "HSE06-D3(BJ)": -1.36, "ωB97M-V": -1.44, "spread": "0.41 eV (31%)"}, "vibrations": "calculated", "desorption": {"log10_prefactor_per_second_at_250_C": 17.4, "log10_rate_constant_per_second": {"r²SCAN+rVV10": [3.0, 5.7, 7.6], "rev-vdW-DF2": [6.4, 8.5, 9.9], "optB88-vdW": [3.5, 6.2, 8.0], "HSE06-D3(BJ)": [2.5, 5.4, 7.3], "ωB97M-V": [1.6, 4.6, 6.7], "spread": [4.8, 3.9, 3.2]}}}, "fastest_reaction_by_r²SCAN+rVV10_at_250_C": {"equation": "O–H* + HfCl₄ → O–HfCl₃* + HCl", "sort": "exchange of its Cl with the face's O–H", "lengths_at_its_top_Å": {"O–H, parting": 1.39, "H–Cl, forming": 1.43, "Hf–O, forming": 2.1}, "reaction_energy_with_the_by_product_in_the_gas_eV": {"r²SCAN+rVV10": -0.56, "rev-vdW-DF2": -0.43, "optB88-vdW": -0.59, "HSE06-D3(BJ)": -0.66, "ωB97M-V": -0.67, "spread": "0.24 eV (43%)"}, "desorption_barrier_of_the_by_product_eV": {"r²SCAN+rVV10": 0.5, "rev-vdW-DF2": 0.4, "optB88-vdW": 0.49, "HSE06-D3(BJ)": 0.43, "ωB97M-V": 0.49, "spread": "0.10 eV (20%)"}, "vibrations": "calculated", "log10_prefactor_per_second_at_250_C": 12.5}}}, "inhibitor_on_the_clean_surfaces": {"O-covered W": {"cell": "1.13 nm², 72 atoms before the gas, 3×3 k-points and 540 eV", "whole_molecule": {"held_by": "1 bond between its S and the face's W", "shortest_distances_Å": {"its S to the face's W": 2.59}, "bader_charge_of_the_bound_molecule_e": 0.12, "binding_energy_eV": {"r²SCAN+rVV10": -1.39, "rev-vdW-DF2": -1.23, "optB88-vdW": -1.33, "spread": "0.16 eV (12%)"}, "vibrations": "calculated", "desorption": {"log10_prefactor_per_second_at_250_C": 17.8, "log10_rate_constant_per_second": {"r²SCAN+rVV10": [2.4, 5.3, 7.3], "rev-vdW-DF2": [4.3, 6.9, 8.6], "optB88-vdW": [3.1, 5.9, 7.8], "spread": [1.9, 1.6, 1.3]}}}, "fastest_reaction_by_r²SCAN+rVV10_at_250_C": {"equation": "BuSH → SBu* + H*, by S–H scission, on the face's metal atoms", "doubts": ["Some of these results are doubtful; see the notes after them."], "sort": "scission of its S–H bond on the face's metal atoms", "lengths_at_its_top_Å": {"S–H, parting": 1.48}, "bader_charge_of_the_gas's_atoms_at_its_end_e": -0.8, "vibrations": "calculated", "log10_prefactor_per_second_at_250_C": 12.8, "notes_on_the_results": {"doubts": ["Its reaction energy is that of a lower form of the product, to which no way was calculated."]}}, "other_reactions": [{"equation": "BuSH → SBu* + H*, by S–H scission, with the H going to the face's O"}]}, "SiO₂": {"cell": "1.45 nm², 101 atoms before the gas, 1×1 k-points and 540 eV", "whole_molecule": {"held_by": "2 hydrogen bonds between its S and the face's H", "shortest_distances_Å": {"its S to the face's H": 2.17}, "bader_charge_of_the_bound_molecule_e": 0.09, "binding_energy_eV": {"r²SCAN+rVV10": -0.94, "rev-vdW-DF2": -0.9, "optB88-vdW": -1.14, "HSE06-D3(BJ)": -1.03, "ωB97M-V": -0.94, "spread": "0.24 eV (26%)"}, "vibrations": "calculated", "desorption": {"log10_prefactor_per_second_at_250_C": 17.4, "log10_rate_constant_per_second": {"r²SCAN+rVV10": [7.6, 9.5, 10.8], "rev-vdW-DF2": [8.1, 9.9, 11.1], "optB88-vdW": [5.2, 7.5, 9.1], "HSE06-D3(BJ)": [6.5, 8.6, 10.0], "ωB97M-V": [7.6, 9.5, 10.8], "spread": [2.9, 2.4, 2.0]}}}, "fastest_reaction_by_r²SCAN+rVV10_at_250_C": {"equation": "OH* + BuSH → SBu* + H₂O", "sort": "condensation of its S–H with the face's O–H group", "lengths_at_its_top_Å": {"S–H, parting": 1.68, "Si–O, parting": 1.74, "H–O, forming": 1.16, "Si–S, forming": 2.47}, "desorption_barrier_of_the_by_product_eV": {"r²SCAN+rVV10": 0.2, "rev-vdW-DF2": 0.06, "optB88-vdW": 0.13, "HSE06-D3(BJ)": 0.06, "ωB97M-V": 0.17, "spread": "0.14 eV (70%)"}, "vibrations": "calculated", "log10_prefactor_per_second_at_250_C": 11.9}, "other_reactions": [{"equation": "BuSH → SBu* + H*, by S–H scission, opening one of the face's Si–O bonds", "notes_on_the_results": {"doubts": ["At 250 °C its product mostly falls back.", "A path with a saddle 0.12 eV lower was passed over, for its poorer product or its other stages."]}}]}}, "inhibitor_layers": {"O-covered W": {"form": "a layer of C₄H₉S from BuSH, held by S–W bonds (BuSH → C₄H₉S* + ½ H₂)", "molecules_in_the_cell": 9, "molecules_per_nm2": 5.3, "height_Å": 6.5, "bonds_to_the_face": {"S–W": {"for_each_molecule": 2.7, "mean_Å": 2.54}}, "share_of_the_face_hidden_from_above": 0.99, "widest_opening_from_above_Å": 0.4, "widest_opening_with_one_missing_Å": 2.2, "energy_of_adding_the_first_eV": {"r²SCAN+rVV10": -2.25, "rev-vdW-DF2": -2.02, "optB88-vdW": -2.05, "spread": "0.23 eV (10%)"}, "loss_by_heat": {"doubts": ["Some of these results are doubtful; see the notes after them."], "vibrations": "calculated and estimated", "log10_rate_of_crossing_its_top_per_molecule_per_second": {"r²SCAN+rVV10": [3.5, 5.4, 6.8], "rev-vdW-DF2": [2.0, 4.3, 5.8], "optB88-vdW": [2.5, 4.6, 6.1], "spread": [1.5, 1.1, 1.0]}, "notes_on_the_results": {"doubts": ["By r²SCAN+rVV10 at 250 °C its product mostly falls back, so its rate of crossing is an upper limit on its decomposing by this path.", "Its product is only a shoulder just past the saddle, and no settled form of it was found.", "In C₄H₉S* → C₄H₉* + S* nothing was followed to the gas. Its products lie where the path ended, which may be far above their lowest places. So the molecule may decompose nearly as fast as it crosses that top.", "The layer is crowded, in that its weakest molecule gains 1.0 eV less than a lone one in r²SCAN+rVV10. Any one molecule's loss can relieve that, so a fast loss may only thin the layer."]}}}, "SiO₂": {"form": "a layer of C₄H₉S from BuSH, held by S–Si bonds, in place of some of the face's OH (BuSH + OH* → C₄H₉S* + H₂O)", "molecules_in_the_cell": 5, "molecules_per_nm2": 3.4, "height_Å": 3.5, "bonds_to_the_face": {"S–Si": {"for_each_molecule": 1.0, "mean_Å": 2.11}}, "share_of_the_face_hidden_from_above": 0.94, "widest_opening_from_above_Å": 1.6, "widest_opening_with_one_missing_Å": 2.4, "face's_protons_left_in_the_cell": {"O–H": 1}, "energy_of_adding_the_first_eV": {"r²SCAN+rVV10": 0.24, "rev-vdW-DF2": 0.19, "optB88-vdW": 0.06, "HSE06-D3(BJ)": 0.06, "ωB97M-V": 0.2, "spread": "0.18 eV (75%)"}, "notes_on_the_results": {"doubts": ["By r²SCAN+rVV10 this form wouldn't be taken up in 100 s at 100 Pa and then stay for a second, between 100 and 300 °C, so the layer may not form.", "At 200 °C, with the inhibitor at 100 Pa and what it gives off at 0.1 Pa, this layer's free energy is about 1.7 eV a cell above that of the clean face, by r²SCAN+rVV10 and a lone molecule's thermal terms. So it would fill only with more of the inhibitor, or less of that gas."]}}}, "precursor_on_a_full_layer": {"O-covered W": {"note": "These take the layer as given, though r²SCAN+rVV10 doesn't show it to stay at 150 or 250 or 350 °C.", "cell": "1.70 nm², with 234 atoms in the slab and its layer, 2×2 k-points and a cutoff of 540 eV", "whole_molecule": {"held_by": "no bond or hydrogen bond, going by distances", "shortest_distances_Å": {"its Hf to an inhibitor's H": 3.02}, "height_of_its_Hf_above_the_undisturbed_layer's_highest_heavy_atom_Å": 2.4, "bader_charge_of_the_bound_molecule_e": 0.01, "binding_energy_eV": {"r²SCAN+rVV10": -0.41, "rev-vdW-DF2": -0.33, "optB88-vdW": -0.51, "spread": "0.18 eV (44%)"}, "vibrations": "estimated", "desorption": {"log10_rate_constant_per_second": {"r²SCAN+rVV10": ["at once", "at once", "at once"], "rev-vdW-DF2": ["at once", "at once", "at once"], "optB88-vdW": [11.8, 12.7, "at once"]}}}}, "SiO₂": "It wasn't calculated, since this layer isn't shown to stay at any of these temperatures, by any of the methods."}, "precursor_on_a_layer_with_one_molecule_missing": {"O-covered W": {"note": "These take the layer as given, though r²SCAN+rVV10 doesn't show it to stay at 150 or 250 or 350 °C.", "cell": "1.70 nm², with 220 atoms in the slab and its layer, 2×2 k-points and a cutoff of 540 eV", "not_searched": ["The products of scission of its Hf–Cl bond didn't keep their bonds as DFT relaxed them."], "whole_molecule": {"held_by": "no bond or hydrogen bond, going by distances", "shortest_distances_Å": {"its Hf to an inhibitor's H": 3.29}, "height_of_its_Hf_above_the_undisturbed_layer's_highest_heavy_atom_Å": 0.8, "bader_charge_of_the_bound_molecule_e": 0.01, "binding_energy_eV": {"r²SCAN+rVV10": -0.51, "rev-vdW-DF2": -0.44, "optB88-vdW": -0.66, "spread": "0.22 eV (43%)"}, "vibrations": "estimated", "desorption": {"log10_prefactor_per_second_at_250_C": 16.5, "log10_rate_constant_per_second": {"r²SCAN+rVV10": [11.7, 12.6, "at once"], "rev-vdW-DF2": [12.6, "at once", "at once"], "optB88-vdW": [9.9, 11.2, 12.0], "spread": [2.7, null, null]}}}, "notes_on_the_results": {"doubts": ["The search met a form of the layer that lies 0.23 eV below the one that it was given, and its energies count from that."]}}, "SiO₂": "It wasn't calculated, since this layer isn't shown to stay at any of these temperatures, by any of the methods."}, "comparison": {"about": "These are calculated steps on ideal slabs, and no forecast of whether or where a film grows, even where the methods agree. A rule that we built on such steps called 22 of 50 published cases of selective deposition rightly (44%), where always saying “no selectivity” gets 25. What follows comes from the same states as the rates above. The precursor's uptake is how often an empty site gains it for at least a second. Where the bound molecule stays that long, every collision is assumed to count, less any that a calculated saddle before that state turns back. Otherwise it's the collisions times the chance of its likeliest reaction that leaves its central atom there. It has a range where a product can fall back or carry that atom off, or where the whole molecule, if it ignored its neighbours, would fill most sites but leaves within a second, as the further step that uses that state up takes a second or no time. Where r²SCAN+rVV10 has a by-product leave within that second, its calculated exit is the further step, and gives no range. By our own criterion the inhibitor stays where a lone molecule takes the layer's form within 100 s at 100 Pa, and then can't return to the gas within a second. A form that loses an H to a metal, or an acidic one to a bare metallic nitride's N or a metal's adsorbed O (whose hop to the metal is assumed), stays instead unless it's over 0.2 eV uphill in free energy, with that H adsorbed or gone as H₂ at 0.1 Pa, and always where we lack the H's energy. The layer is then taken to be complete, unless heat removes one of its molecules, or takes one over the top of a scission on a metal (other than a β hydrogen's), within a second, which may only thin it, and the precursor then has no rate. Nor has it where a form that wouldn't last crosses such a top, or loses one of two fragments other than H, sooner than it returns to the gas. Otherwise, where no form stays the surface is taken to be clean, though a few molecules may still break there, and where only another form does, whose layer wasn't calculated, the precursor has no rate. A layer is full by our own cut-off on what a further molecule gains, and a missing molecule's site is as it was before the inhibitor came. Further bonds, cross-links and reactions of a molecule's leftover ligands are left out, and only a few sorts of loss were searched. A form that has given off a by-product is assumed not to return, though on a hydroxylated oxide it might, by taking a neighbouring OH's proton.", "the_inhibitor's_fate": {"O-covered W": {"r²SCAN+rVV10": ["thins or decomposes", "thins or decomposes", "thins or decomposes"], "rev-vdW-DF2": ["may decompose", "thins or decomposes", "thins or decomposes"], "optB88-vdW": ["may decompose", "thins or decomposes", "thins or decomposes"]}, "SiO₂": {"r²SCAN+rVV10": ["reacts too slowly to stay", "reacts too slowly to stay", "reacts too slowly to stay"], "rev-vdW-DF2": ["reacts too slowly to stay", "reacts too slowly to stay", "reacts too slowly to stay"], "optB88-vdW": ["reacts too slowly to stay", "reacts too slowly to stay", "reacts too slowly to stay"], "HSE06-D3(BJ)": ["reacts too slowly to stay", "reacts too slowly to stay", "reacts too slowly to stay"], "ωB97M-V": ["reacts too slowly to stay", "reacts too slowly to stay", "reacts too slowly to stay"]}}, "log10_of_the_precursor's_uptake_on_O-covered W_over_that_on_SiO₂": {"without the inhibitor": {"r²SCAN+rVV10": [0.0, 0.0, 0.0], "rev-vdW-DF2": [0.1, 0.1, "-1.9 to 1.0"], "optB88-vdW": [0.0, -0.4, "-2.9 to 0.1"], "spread": [0.1, 0.5, 2.9]}}, "at_250_C": {"without the inhibitor": "By r²SCAN+rVV10, on O-covered W the precursor binds by 2.2 eV and stays, and is assumed to be taken up at every collision, which is an upper limit, as any barrier on its way in is left out. On SiO₂ the precursor is taken up by reacting (O–H* + HfCl₄ → O–HfCl₃* + HCl), at about 10^4 s⁻¹. Its calculated uptake is within tenfold on the two by all 3 methods. It's over 1 s⁻¹ on both by all 3 methods."}}, "run_times": {"about": "Measured hours of all the calculations that this pair draws on, most of which other records share. A card is a GPU.", "programs": ["dft", "dft", "PET-MAD-S 1.6.0", "dft-python", "simple-dftd3 1.7"], "r²SCAN+rVV10": {"core_hours": 1552.51}, "rev-vdW-DF2": {"core_hours": 211.49}, "optB88-vdW": {"core_hours": 182.31}, "HSE06-D3(BJ)": {"core_hours": 0.25, "card_hours": 0.11}, "ωB97M-V": {"core_hours": 0.73, "card_hours": 0.2}, "searches, and other runs": {"core_hours": 616.01, "card_hours": 0.22}}}